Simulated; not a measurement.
{"formula": "Cu3NbS4", "space_group": "P-43m", "property": "Seebeck coefficient against doping and temperature", "of": {"carriers": "holes"}, "method": {"name": "Boltzmann equation at a constant relaxation time, on HSE06's bands with spin–orbit coupling, as our own script fitted them to its levels and r²SCAN's", "program": "The DFT code and BoltzTraP2 26.3.1"}, "notes": ["BoltzTraP2 interpolated the bands from 87 k-points that symmetry leaves distinct, and misses further points near the edges by about 1 meV.", "Each mass is that of one parabolic band with as many holes and the same conductivity or Seebeck coefficient.", "While one sign of carrier conducts, the coefficient depends on how the relaxation time changes with energy, and not on its length. The second set of values has scattering in proportion to the density of states, which in doped crystals missed measurements by more, nearly always falling short, and sometimes had the wrong sign.", "The highest power factor is sought among the dopings of 10¹⁷ to 10²¹ per cm³ that give the coefficient the carriers' own sign, and leave the Fermi level within 0.5 eV of the gap.", "Doping only moves the Fermi level in the static crystal's bands, which is crude at 10²¹ per cm³. Phonon drag and polarons are left out, and whether the crystal can be so doped or so heated isn't calculated.", "The remaining notes are on the crystal's structure and ground state.", "r²SCAN puts Cu's and Ag's filled d levels too high, so such a compound's gap is typically 0.6 to 1.1 eV too narrow, and can close."], "caution": "Some of these results are doubtful; see the notes after them.", "values": {"net_doping_per_cm3": [1e+18, 1e+19, 1e+20, 1e+21], "seebeck_coefficient_microvolt_per_K": {"300 K": [581, 386, 206, 73], "600 K": [690, 492, 298, 125], "900 K": [744, 545, 349, 162]}, "seebeck_coefficient_with_scattering_by_density_of_states_microvolt_per_K": {"300 K": [464, 274, 128, 33], "600 K": [600, 404, 218, 73], "900 K": [668, 470, 276, 105]}, "conductivity_over_relaxation_time_1e18_per_ohm_m_s": {"300 K": [0.029, 0.29, 2.9, 28], "600 K": [0.028, 0.28, 2.8, 25], "900 K": [0.025, 0.25, 2.4, 22]}, "fermi_level_below_the_valence_band_top_eV": {"300 K": [-0.09, -0.03, 0.04, 0.17], "600 K": [-0.26, -0.14, -0.02, 0.15], "900 K": [-0.46, -0.28, -0.1, 0.12]}, "conductivity_mass_in_electron_masses": {"300 K": [0.96, 0.96, 0.96, 1.0], "600 K": [1.0, 1.0, 1.0, 1.1], "900 K": [1.1, 1.1, 1.2, 1.3]}, "seebeck_mass_in_electron_masses": {"300 K": [2.0, 2.0, 2.2, 2.5], "600 K": [2.3, 2.3, 2.3, 2.4], "900 K": [2.3, 2.3, 2.3, 2.3]}, "highest_power_factor_over_relaxation_time_1e10_W_per_m_K2_s": {"300 K": 16, "600 K": 41, "900 K": 58}, "doping_at_that_power_factor_per_cm3": {"300 K": 4e+20, "600 K": 7e+20, "900 K": 9e+20}, "seebeck_coefficient_at_that_power_factor_microvolt_per_K": {"300 K": 115, "600 K": 149, "900 K": 168}, "gap_of_these_bands_eV": 2.6}, "structure": {"cell": {"a": 5.485}, "sites": [["Cu", "3c", 0, 0.5, 0.5], ["Nb", "1b", 0.5, 0.5, 0.5], ["S", "4e", 0.2568, 0.2568, 0.2568]], "relaxed_in": "r²SCAN", "starting_structure": "a measured one from the Crystallography Open Database"}, "ground_state": {"method": "r²SCAN", "program": "dft", "energy_above_hull_meV_per_atom": 0, "magnetic_order": "none"}, "notes_on_the_results": {"notes": ["The bands are r²SCAN's, corrected by a fit to HSE06's own levels at 40 k-points. Near the edges the fit misses a point that is left out of it by about 4 meV, on average.", "The bands have a gap of 2.60 eV, against a gap of 1.79 eV in r²SCAN with spin–orbit coupling.", "Within 0.3 eV of their top, the valence bands have maxima at R (one valley) and at R (one valley, shared by 2 bands, 0.04 eV lower). Valleys with a barrier of under 15 meV between them count as one."], "on_the_method": {"known_error": "In our only tests with gaps over 1 eV in r²SCAN, on three oxides and TiCoSb, whose gaps reach 2.2 eV, it fell short of all 14 measured coefficients, typically by a third."}}, "run_times": {"this_property": ["r²SCAN+SOC single point with band energies, 5 runs (8 atoms, 54 k-points): from 16 s (bands at 2 k-points) to 26 s (bands at 19 k-points) on 4 vCPUs (AMD EPYC), summing to 1.8 min.", "r²SCAN+SOC single point with band energies (8 atoms, 54 k-points, bands at 84 k-points): 27 s on 16 vCPUs (AMD EPYC).", "Gaussian-process model of a hybrid's correction to the bands, 3 runs: 1 to 2 s each on 4 vCPUs (AMD EPYC), summing to 4 s.", "HSE06+SOC single point with band energies, 2 runs (8 atoms, 3×3×3 k-mesh, light settings): 2.4 min (bands at 16 k-points) and 2.7 min (bands at 20 k-points) on 16 vCPUs (AMD EPYC).", "BoltzTraP2, band interpolation and Boltzmann transport (8 atoms, 18 bands, 87 irreducible k-points): 6 s on 4 vCPUs (AMD EPYC).", "BoltzTraP2, band interpolation and search for valleys (8 atoms, 18 bands, 87 irreducible k-points): 3 s on 4 vCPUs (AMD EPYC).", "Together these used 97 vCPU-minutes."]}}